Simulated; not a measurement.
{"formula": "FeVO4", "space_group": "P2/c", "property": "magnetocrystalline anisotropy and orbital moments", "method": {"name": "r²SCAN with spin–orbit coupling, in the projected form, by second variation", "program": "dft", "known_error": "On insulators with first-row d³ or high-spin d⁵ ions in our tests, it missed the measured anisotropy by up to 0.35 meV per magnetic atom. On eight of those in the DFT code, second variation missed by up to 0.13 meV, which was half of that crystal's measured value, and gave the wrong sign for one with a tiny anisotropy. r²SCAN has no unique form for spins that can tilt. On 60 random magnets with small cells, in the DFT code but with older PAW data and coarser k-meshes, the spin–orbit part in its multicollinear form, which we trust less, differed from the projected form's by a median of 21%, and had the other sign for 6. In the projected form, second variation came within 10% of self-consistent runs for 56 of the 58 of those that had both."}, "notes": ["The anisotropy is for 0 K, and includes the dipolar energy. We haven't tested the orbital moments against measurements.", "An element's sites are numbered as they come in the structure.", "The remaining notes are on the crystal's structure and ground state.", "In our tests on oxides, the gap in r²SCAN with a U missed measured ones by 0.5 eV on average, and was about as often too wide as too narrow.", "r²SCAN+U can choose the wrong magnetic order, or give one to a crystal that really has none."], "caution": "The crystal's structure or ground state is in some doubt; see the notes after the results.", "values": {"anisotropy_constant_MJ_per_m3": 0.18, "anisotropy_energy_meV_per_magnetic_atom": 0.067, "easy_axis": "[104]", "hard_axis": "[1 0 −0.21]", "direction_is_clear_of_the_known_error": false, "orbital_moments_μB": {"spins along [104]": {"Fe": 0.016}, "spins along b": {"Fe": 0.016}}}, "structure": {"cell": {"a": 4.504, "b": 5.512, "c": 4.796, "beta": 90.55}, "sites": [["Fe", "2e", 0, 0.1818, 0.25], ["V", "2f", 0.5, 0.6808, 0.25], ["O", "4g", 0.242, 0.124, 0.597], ["O", "4g", 0.28, 0.389, 0.0636]], "relaxed_in": "r²SCAN+U (U = 2.5 eV on Fe and 1 eV on V)", "starting_structure": "a calculated one from the Open Quantum Materials Database"}, "ground_state": {"method": "r²SCAN+U", "program": "dft", "energy_above_hull_meV_per_atom": 31, "magnetic_order": "antiferromagnetic"}, "notes_on_the_results": {"notes": ["In the calculated order, spins are parallel out to 4.25 Å, and opposed in all of the Fe–Fe pairs at 4.50 Å and in none at 4.80 Å. The real crystal's pattern can be another.", "Spin–orbit coupling is added to the collinear state by second variation. In r²SCAN the spin moments within atomic spheres are Fe ±3.78, O1 ±0.10, O2 ±0.10 μB. This calculation leaves out the U, so its moments and gap differ from the ground state's. Without spin–orbit coupling, and on a rough k-mesh, the gap is about 1.4 eV.", "The easiest direction comes out as [104]. Spins along b cost 0.067 meV per magnetic atom more, and along [1 0 −0.21], the hardest, 0.259. The barrier between the first two is K = 0.180 MJ/m³. In our tests on insulators semilocal functionals have missed by as much as this K, so which direction is easiest is in some doubt.", "In meV per magnetic atom, the energy along b less that along [104] is made of +0.060 from spin–orbit coupling in second variation and +0.007 from the dipolar fields between the atoms (without a sample's shape). Half the change in each element's spin–orbit energy is Fe +0.066, V −0.003, O −0.002. That splits what two elements cause together equally between them, and would add up to the first part if second order were exact.", "Orbital moments are means over a site's atoms, projected on orthogonalised (Löwdin) atomic orbitals, in second variation, and positive where parallel to the atom's spin.", "The dipolar part is summed over the spin density of the run without spin–orbit coupling. It leaves out each atom's field on itself, taking an atom to be all the points that lie nearest to it. With touching spheres as the atoms, it would be +0.003 meV per magnetic atom, in place of +0.007.", "In its projected form, r²SCAN sees the spin density only along the direction that is being tested, so a tilt of the spins away from that direction has no exchange field.", "The finest k-mesh has 320 points, with a smearing of 0.05 eV. The directions are compared by their free energies at that smearing. The PAW data and the cutoff, of 594 eV, are the defaults of the DFT code.", "The remaining notes are on the crystal's structure and ground state.", "Another structure of this formula, a measured one (COD 1525160) in space group P-1, lies 30 meV per atom below the crystal."]}, "run_times": {"this_property": ["r²SCAN single point (24 atoms, 40 k-points, spin-polarised): 35 s on 4 vCPUs (Intel Xeon).", "NumPy and SciPy, dipolar sum over the spin density: 22 s on 4 vCPUs (Intel Xeon).", "r²SCAN single point with force-theorem magnetic anisotropy, continued from the converged state, 2 runs (24 atoms, 40 k-points, spin-polarised): 1.8 min and 4.9 min (320-point k-mesh for the non-self-consistent bands) on 4 vCPUs (Intel Xeon).", "Together these used 30 vCPU-minutes."]}}